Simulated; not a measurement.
{"formula": "Ir2NiSi", "space_group": "I4/mcm", "property": "surface energy and work function", "of": {"face": "(1 1 0)", "termination": "half a plane of Ni, with Ir at 0.46 Å beneath it as cut"}, "method": {"name": "r²SCAN on a slab", "program": "dft"}, "notes": ["The cut leaves half of one plane on each side, and a face that ends in a whole plane can have very different values.", "The cut breaks 28.6 Ir–Ni (2.69 Å), 14.3 Ir–Ir (2.69 Å), 14.3 Ir–Si (2.99 Å) and 14.3 Ni–Si (2.61 Å) bonds per nm², for the two new faces together.", "The slab is bare and stoichiometric. A learned potential (PET-OMat) chose its cut and starting positions, from which r²SCAN relaxed it.", "The values leave out spin–orbit coupling."], "caution": "Some of these results are doubtful; see the notes after them.", "structure": {"cell": {"a": 5.223, "c": 7.585}, "sites": [["Ir", "8h", 0.1878, 0.6878, 0], ["Ni", "4a", 0, 0, 0.25], ["Si", "4b", 0, 0.5, 0.25]], "relaxed_in": "r²SCAN", "starting_structure": "a calculated one, made by putting other elements into a structure from the Materials Project or the Crystallography Open Database and relaxing it with the learned potential PET-OMat", "slab": {"atoms": 48, "thickness_A": 11.1, "surface_cell": {"a": 7.39, "b": 7.58, "gamma": 90.0}}}, "values": {"surface_energy_J_per_m2": null, "work_function_eV": null}, "ground_state": {"method": "r²SCAN", "program": "dft", "energy_above_hull_meV_per_atom": 2, "magnetic_order": "ferromagnetic"}, "notes_on_the_results": {"notes": ["The slab, or the cell that it's set against, may not have kept the crystal's state of spins and orbitals. So its figures are unreliable, and none is given as a value.", "The remaining notes are on the crystal's structure and ground state.", "DFT often gives a metal weak moments that the real one lacks, so this one's may not be real."], "on_the_method": {"known_error": "None applies, since it gives no value."}}, "run_times": {"this_property": ["The learned potential PET-OMat, first guess at the structure, which DFT may not use (8 atoms): 8 s on 4 vCPUs (AMD EPYC).", "The learned potential PET-OMat, screening and relaxations of candidate slabs, 3 runs (at most 96 atoms): from 36 s (1 face) to 2.4 min (12 faces) on 16 vCPUs (AMD EPYC), summing to 3.7 min.", "r²SCAN relaxation in a fixed cell, 4 runs (spin-polarised, cell with vacuum): from 1.9 min (24 atoms, 49 k-points, 5 steps) to 3.0 min (48 atoms, 25 k-points, 5 steps) on 16 vCPUs (Intel Xeon), summing to 9.5 min.", "r²SCAN single point, 8 runs (spin-polarised): from 46 s (8 atoms, 2,178 k-points) to 24 min (48 atoms, 64 k-points, cell with vacuum) on 16 vCPUs (Intel Xeon), summing to 36 min.", "Together these used 13 vCPU-hours.", "These runs were for 4 cuts of its faces together."]}}